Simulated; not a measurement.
{"material": "amorphous Ca₀.₇Si₀.₃O₁.₃ on 4H-SiC", "family": "amorphous insulators on GaN and silicon carbide", "design": {"channel": "4H-SiC", "host": "Ca", "guest": "Si", "share": 0.3, "nitrogen": 0}, "what": "one periodic stack of amorphous Ca₀.₇Si₀.₃O₁.₃ and 4H-SiC(0001), with two interfaces", "formula": "Ca32C120H24O72Si134", "method": "Quenched from the melt with the learned potential PET-MAD, and partly relaxed in r²SCAN with the channel's inner planes held. The barriers use this stack's line-up, HSE06 edges for the channel, and dielectric-dependent PBE0 edges for the vibrating glass. The channel is two mirrored halves, whose backs are capped with hydrogen and face each other across a gap.", "check_against_measurements": {"summary": "Barriers for holes were compared with 18 photoemission values from three groups, mostly of simple oxides on GaN. A change of insulator within one group's values was 0.63 eV off, against 1.03 eV for predicting no change, but among the metal oxides alone it was hardly better than predicting no change. Barriers for electrons failed the same check (1.6 eV off, no better than no change), and oxynitrides, the interface's own dipole and the other properties are unchecked.", "properties": {"barrier for holes": {"bar": "missed, with an error in a change of 0.63 eV, where 0.5 was allowed and predicting no change gives 1.03", "least_change_taken_as_resolved": "0.65 eV"}}, "failed": {"barrier for electrons": "an error in a change of 1.63 eV, against a bar of 0.50 and 1.60 for predicting no change"}}, "known_limit": "Against 12 measured cases on GaN and SiC, ten of this method's conduction edges were within about 0.8 eV, as often high as low. MgO's was about 3 eV too low, and that of an oxide of Al and Ti 1.5 eV too high. So a change in the barrier for electrons between insulators was no better than predicting none.", "caveats": ["By our own rule, a cell is partly crystallised if its cations' strongest Bragg peak is over half a perfect crystal's. Glassy ones have 0.15 to 0.4 of it, and some lie between.", "The hybrid's gaps of these glasses can miss those of real films by about 2 eV either way. Silica's is 9.9 eV against a measured 8.9 (Afanas'ev and Stesmans, 2000), and MgO's barriers on GaN are 2.3 eV for holes and 0.1 for electrons, against a measured 1.2 and 2.8 (Supardan and colleagues, 2019)."], "quench_ps": 14.7, "partly_crystallised": false, "strongest_bragg_peak_of_the_cations": 0.221, "barriers_ev": {"electrons": 0.424, "holes": 2.777}, "r2scan_gap_at_one_k_point_ev": 2.353, "largest_force_left_ev_angstrom": 0.183, "structure_from_learned_potential": {"lattice_angstrom": [[9.228, 5.328, 0.0], [-9.228, 5.328, 0.0], [0.0, 0.0, 48.142]], "sites_fractional": [["Si", 0.0054, 0.5088, 0.5684], ["Si", 0.1665, 0.8395, 0.5657], ["Si", 0.0005, 0.0008, 0.5701], ["Si", 0.1662, 0.3337, 0.57], ["Si", 0.332, 0.6708, 0.5677], ["Si", 0.3344, 0.1716, 0.5703], ["Si", 0.4986, 0.504, 0.5709], ["Si", 0.667, 0.8342, 0.571], ["Si", 0.5007, 0.0069, 0.5686], ["Si", 0.669, 0.334, 0.5682], ["Si", 0.8321, 0.6631, 0.5712], ["Si", 0.8299, 0.1707, 0.5693], ["C", 0.1681, 0.6717, 0.5543], ["C", 0.335, 0.0055, 0.5556], ["C", 0.1667, 0.1679, 0.5564], ["C", 0.3321, 0.5029, 0.5565], ["C", 0.5016, 0.8373, 0.5572], ["C", 0.5019, 0.3377, 0.5568], ["C", 0.6677, 0.669, 0.5575], ["C", 0.8326, 0.003, 0.5576], ["C", 0.6663, 0.1678, 0.5548], ["C", 0.8357, 0.5014, 0.5561], ["C", 0.9961, 0.8329, 0.5561], ["C", 0.9994, 0.3368, 0.5572], ["Si", 0.1666, 0.6669, 0.5159], ["Si", 0.334, 0.0016, 0.5166], ["Si", 0.1668, 0.1668, 0.5173], ["Si", 0.3332, 0.5002, 0.5172], ["Si", 0.5008, 0.834, 0.5172], ["Si", 0.5, 0.3343, 0.5174], ["Si", 0.667, 0.6671, 0.5178], ["Si", 0.833, 0.0003, 0.5176], ["Si", 0.6666, 0.1667, 0.5163], ["Si", 0.8337, 0.5004, 0.517], ["Si", 0.9985, 0.833, 0.517], ["Si", 0.9996, 0.3337, 0.5173], ["C", 0.1667, 0.5, 0.504], ["C", 0.3333, 0.8333, 0.504], ["C", 0.1667, 1.0, 0.504], ["C", 0.3333, 0.3333, 0.504], ["C", 0.5, 0.6667, 0.504], ["C", 0.5, 0.1667, 0.504], ["C", 0.6667, 0.5, 0.504], ["C", 0.8333, 0.8333, 0.504], ["C", 0.6667, 1.0, 0.504], ["C", 0.8333, 0.3333, 0.504], ["C", 0.0, 0.6667, 0.504], ["C", 0.0, 0.1667, 0.504], ["Si", 0.1667, 0.5, 0.4646], ["Si", 0.3333, 0.8333, 0.4646], ["Si", 0.1667, 1.0, 0.4646], ["Si", 0.3333, 0.3333, 0.4646], ["Si", 0.5, 0.6667, 0.4646], ["Si", 0.5, 0.1667, 0.4646], ["Si", 0.6667, 0.5, 0.4646], ["Si", 0.8333, 0.8333, 0.4646], ["Si", 0.6667, 1.0, 0.4646], ["Si", 0.8333, 0.3333, 0.4646], ["Si", 0.0, 0.6667, 0.4646], ["Si", 0.0, 0.1667, 0.4646], ["C", 0.1667, 0.6667, 0.4515], ["C", 0.3333, 0.0, 0.4515], ["C", 0.1667, 0.1667, 0.4515], ["C", 0.3333, 0.5, 0.4515], ["C", 0.5, 0.8333, 0.4515], ["C", 0.5, 0.3333, 0.4515], ["C", 0.6667, 0.6667, 0.4515], ["C", 0.8333, 0.0, 0.4515], ["C", 0.6667, 0.1667, 0.4515], ["C", 0.8333, 0.5, 0.4515], ["C", 0.0, 0.8333, 0.4515], ["C", 0.0, 0.3333, 0.4515], ["Si", 0.1667, 0.6667, 0.4123], ["Si", 0.3333, 0.0, 0.4123], ["Si", 0.1667, 0.1667, 0.4123], ["Si", 0.3333, 0.5, 0.4123], ["Si", 0.5, 0.8333, 0.4123], ["Si", 0.5, 0.3333, 0.4123], ["Si", 0.6667, 0.6667, 0.4123], ["Si", 0.8333, 0.0, 0.4123], ["Si", 0.6667, 0.1667, 0.4123], ["Si", 0.8333, 0.5, 0.4123], ["Si", 0.0, 0.8333, 0.4123], ["Si", 0.0, 0.3333, 0.4123], ["C", 1.0, 0.5, 0.3994], ["C", 0.1667, 0.8333, 0.3994], ["C", 0.0, 0.0, 0.3994], ["C", 0.1667, 0.3333, 0.3994], ["C", 0.3333, 0.6667, 0.3994], ["C", 0.3333, 0.1667, 0.3994], ["C", 0.5, 0.5, 0.3994], ["C", 0.6667, 0.8333, 0.3994], ["C", 0.5, 1.0, 0.3994], ["C", 0.6667, 0.3333, 0.3994], ["C", 0.8333, 0.6667, 0.3994], ["C", 0.8333, 0.1667, 0.3994], ["Si", 1.0, 0.5, 0.36], ["Si", 0.1667, 0.8333, 0.36], ["Si", 0.0, 0.0, 0.36], ["Si", 0.1667, 0.3333, 0.36], ["Si", 0.3333, 0.6667, 0.36], ["Si", 0.3333, 0.1667, 0.36], ["Si", 0.5, 0.5, 0.36], ["Si", 0.6667, 0.8333, 0.36], ["Si", 0.5, 1.0, 0.36], ["Si", 0.6667, 0.3333, 0.36], ["Si", 0.8333, 0.6667, 0.36], ["Si", 0.8333, 0.1667, 0.36], ["C", 0.1667, 0.6667, 0.3469], ["C", 0.3333, 0.0, 0.3469], ["C", 0.1667, 0.1667, 0.3469], ["C", 0.3333, 0.5, 0.3469], ["C", 0.5, 0.8333, 0.3469], ["C", 0.5, 0.3333, 0.3469], ["C", 0.6667, 0.6667, 0.3469], ["C", 0.8333, 0.0, 0.3469], ["C", 0.6667, 0.1667, 0.3469], ["C", 0.8333, 0.5, 0.3469], ["C", 0.0, 0.8333, 0.3469], ["C", 0.0, 0.3333, 0.3469], ["H", 0.1667, 0.6667, 0.3247], ["H", 0.3333, 0.0, 0.3247], ["H", 0.1667, 0.1667, 0.3247], ["H", 0.3333, 0.5, 0.3247], ["H", 0.5, 0.8333, 0.3247], ["H", 0.5, 0.3333, 0.3247], ["H", 0.6667, 0.6667, 0.3247], ["H", 0.8333, 0.0, 0.3247], ["H", 0.6667, 0.1667, 0.3247], ["H", 0.8333, 0.5, 0.3247], ["H", 0.0, 0.8333, 0.3247], ["H", 0.0, 0.3333, 0.3247], ["Si", 0.9958, 0.4997, 0.999], ["Si", 0.1746, 0.838, 0.9981], ["Si", 0.0002, 0.9966, 0.9984], ["Si", 0.1616, 0.3336, 0.9995], ["Si", 0.3336, 0.6661, 0.9984], ["Si", 0.3346, 0.1788, 0.9999], ["Si", 0.5034, 0.5017, 0.0013], ["Si", 0.6693, 0.8379, 0.001], ["Si", 0.5058, 0.0023, 0.0014], ["Si", 0.6641, 0.328, 0.0006], ["Si", 0.8343, 0.6647, 0.9978], ["Si", 0.8353, 0.168, 0.0009], ["C", 0.1681, 0.6676, 0.0118], ["C", 0.339, 0.0087, 0.0115], ["C", 0.1645, 0.1669, 0.0124], ["C", 0.3337, 0.4999, 0.0123], ["C", 0.4994, 0.8323, 0.0132], ["C", 0.5007, 0.336, 0.0139], ["C", 0.6694, 0.6703, 0.0121], ["C", 0.8363, 0.0011, 0.0131], ["C", 0.6693, 0.1655, 0.0144], ["C", 0.8303, 0.499, 0.0129], ["C", 0.0026, 0.8317, 0.0117], ["C", 0.9983, 0.3347, 0.0133], ["Si", 0.1666, 0.6667, 0.0515], ["Si", 0.3341, 0.0019, 0.0518], ["Si", 0.1661, 0.1664, 0.0519], ["Si", 0.333, 0.5, 0.052], ["Si", 0.4995, 0.8328, 0.0524], ["Si", 0.4997, 0.3336, 0.0528], ["Si", 0.6676, 0.6675, 0.0521], ["Si", 0.8342, 0.0002, 0.0524], ["Si", 0.6675, 0.1667, 0.0529], ["Si", 0.8332, 0.5003, 0.0519], ["Si", 0.0004, 0.8325, 0.0514], ["Si", 0.9995, 0.3337, 0.0523], ["C", 0.1667, 0.5, 0.0653], ["C", 0.3333, 0.8333, 0.0653], ["C", 0.1667, 1.0, 0.0653], ["C", 0.3333, 0.3333, 0.0653], ["C", 0.5, 0.6667, 0.0653], ["C", 0.5, 0.1667, 0.0653], ["C", 0.6667, 0.5, 0.0653], ["C", 0.8333, 0.8333, 0.0653], ["C", 0.6667, 1.0, 0.0653], ["C", 0.8333, 0.3333, 0.0653], ["C", 0.0, 0.6667, 0.0653], ["C", 0.0, 0.1667, 0.0653], ["Si", 0.1667, 0.5, 0.1046], ["Si", 0.3333, 0.8333, 0.1046], ["Si", 0.1667, 1.0, 0.1046], ["Si", 0.3333, 0.3333, 0.1046], ["Si", 0.5, 0.6667, 0.1046], ["Si", 0.5, 0.1667, 0.1046], ["Si", 0.6667, 0.5, 0.1046], ["Si", 0.8333, 0.8333, 0.1046], ["Si", 0.6667, 1.0, 0.1046], ["Si", 0.8333, 0.3333, 0.1046], ["Si", 0.0, 0.6667, 0.1046], ["Si", 0.0, 0.1667, 0.1046], ["C", 0.1667, 0.6667, 0.1177], ["C", 0.3333, 0.0, 0.1177], ["C", 0.1667, 0.1667, 0.1177], ["C", 0.3333, 0.5, 0.1177], ["C", 0.5, 0.8333, 0.1177], ["C", 0.5, 0.3333, 0.1177], ["C", 0.6667, 0.6667, 0.1177], ["C", 0.8333, 0.0, 0.1177], ["C", 0.6667, 0.1667, 0.1177], ["C", 0.8333, 0.5, 0.1177], ["C", 0.0, 0.8333, 0.1177], ["C", 0.0, 0.3333, 0.1177], ["Si", 0.1667, 0.6667, 0.1569], ["Si", 0.3333, 0.0, 0.1569], ["Si", 0.1667, 0.1667, 0.1569], ["Si", 0.3333, 0.5, 0.1569], ["Si", 0.5, 0.8333, 0.1569], ["Si", 0.5, 0.3333, 0.1569], ["Si", 0.6667, 0.6667, 0.1569], ["Si", 0.8333, 0.0, 0.1569], ["Si", 0.6667, 0.1667, 0.1569], ["Si", 0.8333, 0.5, 0.1569], ["Si", 0.0, 0.8333, 0.1569], ["Si", 0.0, 0.3333, 0.1569], ["C", 1.0, 0.5, 0.1699], ["C", 0.1667, 0.8333, 0.1699], ["C", 0.0, 0.0, 0.1699], ["C", 0.1667, 0.3333, 0.1699], ["C", 0.3333, 0.6667, 0.1699], ["C", 0.3333, 0.1667, 0.1699], ["C", 0.5, 0.5, 0.1699], ["C", 0.6667, 0.8333, 0.1699], ["C", 0.5, 1.0, 0.1699], ["C", 0.6667, 0.3333, 0.1699], ["C", 0.8333, 0.6667, 0.1699], ["C", 0.8333, 0.1667, 0.1699], ["Si", 1.0, 0.5, 0.2092], ["Si", 0.1667, 0.8333, 0.2092], ["Si", 0.0, 0.0, 0.2092], ["Si", 0.1667, 0.3333, 0.2092], ["Si", 0.3333, 0.6667, 0.2092], ["Si", 0.3333, 0.1667, 0.2092], ["Si", 0.5, 0.5, 0.2092], ["Si", 0.6667, 0.8333, 0.2092], ["Si", 0.5, 1.0, 0.2092], ["Si", 0.6667, 0.3333, 0.2092], ["Si", 0.8333, 0.6667, 0.2092], ["Si", 0.8333, 0.1667, 0.2092], ["C", 0.1667, 0.6667, 0.2223], ["C", 0.3333, 0.0, 0.2223], ["C", 0.1667, 0.1667, 0.2223], ["C", 0.3333, 0.5, 0.2223], ["C", 0.5, 0.8333, 0.2223], ["C", 0.5, 0.3333, 0.2223], ["C", 0.6667, 0.6667, 0.2223], ["C", 0.8333, 0.0, 0.2223], ["C", 0.6667, 0.1667, 0.2223], ["C", 0.8333, 0.5, 0.2223], ["C", 0.0, 0.8333, 0.2223], ["C", 0.0, 0.3333, 0.2223], ["H", 0.1667, 0.6667, 0.2445], ["H", 0.3333, 0.0, 0.2445], ["H", 0.1667, 0.1667, 0.2445], ["H", 0.3333, 0.5, 0.2445], ["H", 0.5, 0.8333, 0.2445], ["H", 0.5, 0.3333, 0.2445], ["H", 0.6667, 0.6667, 0.2445], ["H", 0.8333, 0.0, 0.2445], ["H", 0.6667, 0.1667, 0.2445], ["H", 0.8333, 0.5, 0.2445], ["H", 0.0, 0.8333, 0.2445], ["H", 0.0, 0.3333, 0.2445], ["O", 0.1587, 0.3299, 0.6032], ["O", 0.5124, 0.0292, 0.6029], ["Si", 0.965, 0.5007, 0.8856], ["Ca", 0.5459, 0.6048, 0.6828], ["O", 0.1913, 0.5475, 0.7517], ["Ca", 0.4259, 0.0428, 0.824], ["O", 0.6537, 0.0085, 0.6422], ["O", 0.6272, 0.0114, 0.7023], ["Ca", 0.5521, 0.3417, 0.8758], ["O", 0.7113, 0.4305, 0.7724], ["O", 0.3418, 0.4208, 0.9253], ["O", 0.6617, 0.001, 0.9197], ["Ca", 0.0856, 0.3337, 0.8507], ["O", 0.8177, 0.1478, 0.9661], ["Ca", 0.9995, 0.1649, 0.6315], ["O", 0.9831, 0.4922, 0.9656], ["Ca", 0.1133, 0.1654, 0.9355], ["O", 0.0002, 0.6197, 0.9096], ["Ca", 0.5096, 0.671, 0.9387], ["O", 0.9483, 0.6465, 0.7229], ["Ca", 0.9033, 0.8126, 0.6367], ["O", 0.9475, 0.6631, 0.8128], ["O", 0.7861, 0.8245, 0.7502], ["O", 0.3131, 0.682, 0.6022], ["O", 0.8317, 0.6427, 0.6045], ["O", 0.2033, 0.8591, 0.9649], ["O", 0.2352, 0.2259, 0.8556], ["Ca", 0.0267, 0.9271, 0.811], ["O", 0.3401, 0.0475, 0.6816], ["O", 0.4864, 0.5053, 0.6042], ["O", 0.0459, 0.5709, 0.8551], ["O", 0.0623, 0.027, 0.6609], ["Si", 0.0182, 0.3923, 0.6858], ["Si", 0.4315, 0.3645, 0.9438], ["Ca", 0.4178, 0.8761, 0.6766], ["Ca", 0.7252, 0.1518, 0.8783], ["Ca", 0.2415, 0.0322, 0.8735], ["O", 0.1947, 0.7483, 0.6468], ["O", 0.5163, 0.4989, 0.9663], ["O", 0.4973, 0.3903, 0.8327], ["Ca", 0.8643, 0.464, 0.6366], ["O", 0.9964, 0.9895, 0.9648], ["Si", 0.9641, 0.9417, 0.752], ["O", 0.2989, 0.2901, 0.7375], ["O", 0.2537, 0.3847, 0.8125], ["O", 0.5285, 0.9994, 0.9667], ["Ca", 0.7936, 0.0932, 0.7996], ["Ca", 0.5398, 0.4529, 0.7434], ["O", 0.9848, 0.0737, 0.7726], ["Ca", 0.0126, 0.6255, 0.7667], ["Si", 0.6567, 0.1424, 0.6216], ["Ca", 0.5253, 0.9477, 0.7418], ["O", 0.4698, 0.7251, 0.6503], ["O", 0.0052, 0.2515, 0.7013], ["Ca", 0.6037, 0.2099, 0.6955], ["Ca", 0.7889, 0.4567, 0.9389], ["O", 0.8914, 0.6453, 0.6694], ["O", 0.486, 0.113, 0.8677], ["Ca", 0.3869, 0.0573, 0.9394], ["Si", 0.1808, 0.7021, 0.6151], ["O", 0.2952, 0.7934, 0.7208], ["Ca", 0.3429, 0.598, 0.7899], ["Si", 0.8437, 0.5512, 0.6982], ["O", 0.0272, 0.38, 0.6526], ["Si", 0.6759, 0.0093, 0.9526], ["Si", 0.6799, 0.2641, 0.7692], ["Ca", 0.0759, 0.2894, 0.748], ["O", 0.5634, 0.6072, 0.7781], ["O", 0.8632, 0.163, 0.8431], ["Si", 0.625, 0.8439, 0.638], ["O", 0.0289, 0.3937, 0.8943], ["O", 0.1996, 0.6765, 0.8079], ["O", 0.6404, 0.3, 0.968], ["O", 0.6636, 0.8302, 0.6055], ["Si", 0.6799, 0.7803, 0.7785], ["O", 0.1457, 0.3316, 0.9663], ["Ca", 0.2371, 0.0089, 0.6371], ["O", 0.7824, 0.8145, 0.8055], ["O", 0.1682, 0.8612, 0.8405], ["Si", 0.0926, 0.6922, 0.8296], ["O", 0.6493, 0.2372, 0.6479], ["O", 0.7341, 0.8282, 0.6597], ["O", 0.3389, 0.1705, 0.6038], ["O", 0.0208, 0.9932, 0.7206], ["O", 0.5919, 0.8681, 0.7793], ["O", 0.3419, 0.6638, 0.9643], ["O", 0.4309, 0.6426, 0.7186], ["O", 0.8279, 0.6571, 0.964], ["Si", 0.3232, 0.2917, 0.8261], ["O", 0.7875, 0.3991, 0.8828], ["Ca", 0.5082, 0.346, 0.6299], ["Ca", 0.1471, 0.5002, 0.9376], ["O", 0.1873, 0.021, 0.9159], ["O", 0.172, 0.8355, 0.6001], ["O", 0.5453, 0.186, 0.7454], ["O", 0.6786, 0.3179, 0.6019], ["O", 0.3384, 0.2152, 0.9642], ["Ca", 0.7002, 0.5528, 0.8096], ["Ca", 0.1098, 0.8511, 0.6982], ["Ca", 0.3037, 0.4991, 0.6336], ["O", 0.669, 0.4785, 0.7031], ["O", 0.6111, 0.159, 0.7965], ["O", 0.1644, 0.5364, 0.6967], ["O", 0.3871, 0.3939, 0.6635], ["O", 0.9981, 0.9927, 0.6036], ["O", 0.8112, 0.1744, 0.6042], ["Ca", 0.8364, 0.0078, 0.6943], ["O", 0.8287, 0.2601, 0.7625], ["O", 0.5287, 0.3322, 0.9225], ["Si", 0.2733, 0.6287, 0.7227], ["O", 0.0663, 0.8824, 0.7659], ["Ca", 0.0226, 0.814, 0.9379], ["Ca", 0.2307, 0.2056, 0.6917], ["Ca", 0.2954, 0.116, 0.7601], ["O", 0.038, 0.5486, 0.6031], ["O", 0.6691, 0.8593, 0.9658], ["O", 0.8712, 0.4098, 0.6916], ["O", 0.2931, 0.1476, 0.8071]]}, "structure_after_r2scan": {"lattice_angstrom": [[9.228, 5.328, 0.0], [-9.228, 5.328, 0.0], [0.0, 0.0, 48.142]], "sites_fractional": [["Si", 0.0034, 0.5054, 0.5684], ["Si", 0.1651, 0.8358, 0.5666], ["Si", 0.9982, 0.9964, 0.57], ["Si", 0.1644, 0.33, 0.5702], ["Si", 0.3321, 0.6674, 0.5678], ["Si", 0.3331, 0.1685, 0.5708], ["Si", 0.4976, 0.5011, 0.5705], ["Si", 0.6655, 0.8302, 0.5704], ["Si", 0.4988, 0.0035, 0.5683], ["Si", 0.6705, 0.3344, 0.5686], ["Si", 0.8303, 0.6606, 0.5706], ["Si", 0.8269, 0.1647, 0.57], ["C", 0.1677, 0.6692, 0.5549], ["C", 0.3327, 0.0019, 0.5561], ["C", 0.1654, 0.165, 0.5567], ["C", 0.3304, 0.4997, 0.5566], ["C", 0.5004, 0.8347, 0.5572], ["C", 0.501, 0.3349, 0.557], ["C", 0.666, 0.6662, 0.557], ["C", 0.8311, 0.9998, 0.5576], ["C", 0.6654, 0.1657, 0.5554], ["C", 0.8359, 0.5002, 0.5557], ["C", 0.9965, 0.8305, 0.5561], ["C", 0.9967, 0.3327, 0.5579], ["Si", 0.1665, 0.6667, 0.5161], ["Si", 0.3334, 0.001, 0.5168], ["Si", 0.1667, 0.1663, 0.5175], ["Si", 0.3329, 0.4996, 0.5172], ["Si", 0.5005, 0.8335, 0.5172], ["Si", 0.4999, 0.3337, 0.5176], ["Si", 0.6667, 0.6665, 0.5176], ["Si", 0.8327, 0.9999, 0.5176], ["Si", 0.6667, 0.1664, 0.5166], ["Si", 0.8339, 0.5002, 0.5168], ["Si", 0.9988, 0.8326, 0.517], ["Si", 0.9987, 0.3327, 0.5175], ["C", 0.1667, 0.5, 0.504], ["C", 0.3333, 0.8333, 0.504], ["C", 0.1667, 1.0, 0.504], ["C", 0.3333, 0.3333, 0.504], ["C", 0.5, 0.6667, 0.504], ["C", 0.5, 0.1667, 0.504], ["C", 0.6667, 0.5, 0.504], ["C", 0.8333, 0.8333, 0.504], ["C", 0.6667, 1.0, 0.504], ["C", 0.8333, 0.3333, 0.504], ["C", 0.0, 0.6667, 0.504], ["C", 0.0, 0.1667, 0.504], ["Si", 0.1667, 0.5, 0.4646], ["Si", 0.3333, 0.8333, 0.4646], ["Si", 0.1667, 1.0, 0.4646], ["Si", 0.3333, 0.3333, 0.4646], ["Si", 0.5, 0.6667, 0.4646], ["Si", 0.5, 0.1667, 0.4646], ["Si", 0.6667, 0.5, 0.4646], ["Si", 0.8333, 0.8333, 0.4646], ["Si", 0.6667, 1.0, 0.4646], ["Si", 0.8333, 0.3333, 0.4646], ["Si", 0.0, 0.6667, 0.4646], ["Si", 0.0, 0.1667, 0.4646], ["C", 0.1667, 0.6667, 0.4515], ["C", 0.3333, 0.0, 0.4515], ["C", 0.1667, 0.1667, 0.4515], ["C", 0.3333, 0.5, 0.4515], ["C", 0.5, 0.8333, 0.4515], ["C", 0.5, 0.3333, 0.4515], ["C", 0.6667, 0.6667, 0.4515], ["C", 0.8333, 0.0, 0.4515], ["C", 0.6667, 0.1667, 0.4515], ["C", 0.8333, 0.5, 0.4515], ["C", 0.0, 0.8333, 0.4515], ["C", 0.0, 0.3333, 0.4515], ["Si", 0.1667, 0.6667, 0.4123], ["Si", 0.3333, 0.0, 0.4123], ["Si", 0.1667, 0.1667, 0.4123], ["Si", 0.3333, 0.5, 0.4123], ["Si", 0.5, 0.8333, 0.4123], ["Si", 0.5, 0.3333, 0.4123], ["Si", 0.6667, 0.6667, 0.4123], ["Si", 0.8333, 0.0, 0.4123], ["Si", 0.6667, 0.1667, 0.4123], ["Si", 0.8333, 0.5, 0.4123], ["Si", 0.0, 0.8333, 0.4123], ["Si", 0.0, 0.3333, 0.4123], ["C", 1.0, 0.5, 0.3994], ["C", 0.1667, 0.8333, 0.3994], ["C", 0.0, 0.0, 0.3994], ["C", 0.1667, 0.3333, 0.3994], ["C", 0.3333, 0.6667, 0.3994], ["C", 0.3333, 0.1667, 0.3994], ["C", 0.5, 0.5, 0.3994], ["C", 0.6667, 0.8333, 0.3994], ["C", 0.5, 1.0, 0.3994], ["C", 0.6667, 0.3333, 0.3994], ["C", 0.8333, 0.6667, 0.3994], ["C", 0.8333, 0.1667, 0.3994], ["Si", 1.0, 0.5, 0.36], ["Si", 0.1667, 0.8333, 0.36], ["Si", 0.0, 0.0, 0.36], ["Si", 0.1667, 0.3333, 0.36], ["Si", 0.3333, 0.6667, 0.36], ["Si", 0.3333, 0.1667, 0.36], ["Si", 0.5, 0.5, 0.36], ["Si", 0.6667, 0.8333, 0.36], ["Si", 0.5, 1.0, 0.36], ["Si", 0.6667, 0.3333, 0.36], ["Si", 0.8333, 0.6667, 0.36], ["Si", 0.8333, 0.1667, 0.36], ["C", 0.1667, 0.6667, 0.3469], ["C", 0.3333, 0.0, 0.3469], ["C", 0.1667, 0.1667, 0.3469], ["C", 0.3333, 0.5, 0.3469], ["C", 0.5, 0.8333, 0.3469], ["C", 0.5, 0.3333, 0.3469], ["C", 0.6667, 0.6667, 0.3469], ["C", 0.8333, 0.0, 0.3469], ["C", 0.6667, 0.1667, 0.3469], ["C", 0.8333, 0.5, 0.3469], ["C", 0.0, 0.8333, 0.3469], ["C", 0.0, 0.3333, 0.3469], ["H", 0.1667, 0.6667, 0.3247], ["H", 0.3333, 0.0, 0.3247], ["H", 0.1667, 0.1667, 0.3247], ["H", 0.3333, 0.5, 0.3247], ["H", 0.5, 0.8333, 0.3247], ["H", 0.5, 0.3333, 0.3247], ["H", 0.6667, 0.6667, 0.3247], ["H", 0.8333, 0.0, 0.3247], ["H", 0.6667, 0.1667, 0.3247], ["H", 0.8333, 0.5, 0.3247], ["H", 0.0, 0.8333, 0.3247], ["H", 0.0, 0.3333, 0.3247], ["Si", 0.9955, 0.4984, 0.9994], ["Si", 0.1735, 0.8357, 0.9986], ["Si", 0.9998, 0.9953, 0.9984], ["Si", 0.161, 0.3315, 0.9995], ["Si", 0.3323, 0.664, 0.9986], ["Si", 0.3343, 0.1773, 0.0001], ["Si", 0.5025, 0.4999, 0.0013], ["Si", 0.6685, 0.8358, 0.0014], ["Si", 0.5056, 0.0005, 0.0014], ["Si", 0.663, 0.3264, 0.0008], ["Si", 0.8332, 0.663, 0.9981], ["Si", 0.8345, 0.1661, 0.0009], ["C", 0.1674, 0.6662, 0.012], ["C", 0.3387, 0.0073, 0.0114], ["C", 0.1643, 0.1654, 0.0124], ["C", 0.3331, 0.4982, 0.0123], ["C", 0.4985, 0.8307, 0.0132], ["C", 0.5002, 0.3348, 0.014], ["C", 0.6685, 0.6685, 0.0122], ["C", 0.836, 0.9998, 0.0132], ["C", 0.6688, 0.1644, 0.0144], ["C", 0.8297, 0.4976, 0.0129], ["C", 0.0019, 0.8305, 0.0118], ["C", 0.9979, 0.3334, 0.0133], ["Si", 0.1665, 0.6663, 0.0516], ["Si", 0.3343, 0.0018, 0.0518], ["Si", 0.166, 0.1661, 0.0519], ["Si", 0.3329, 0.4996, 0.0519], ["Si", 0.4993, 0.8324, 0.0524], ["Si", 0.4996, 0.3334, 0.0528], ["Si", 0.6673, 0.6671, 0.0521], ["Si", 0.8342, 0.0, 0.0523], ["Si", 0.6674, 0.1664, 0.0529], ["Si", 0.8329, 0.4999, 0.0519], ["Si", 0.0002, 0.8322, 0.0514], ["Si", 0.9992, 0.3332, 0.0522], ["C", 0.1667, 0.5, 0.0653], ["C", 0.3333, 0.8333, 0.0653], ["C", 0.1667, 1.0, 0.0653], ["C", 0.3333, 0.3333, 0.0653], ["C", 0.5, 0.6667, 0.0653], ["C", 0.5, 0.1667, 0.0653], ["C", 0.6667, 0.5, 0.0653], ["C", 0.8333, 0.8333, 0.0653], ["C", 0.6667, 1.0, 0.0653], ["C", 0.8333, 0.3333, 0.0653], ["C", 0.0, 0.6667, 0.0653], ["C", 0.0, 0.1667, 0.0653], ["Si", 0.1667, 0.5, 0.1046], ["Si", 0.3333, 0.8333, 0.1046], ["Si", 0.1667, 1.0, 0.1046], ["Si", 0.3333, 0.3333, 0.1046], ["Si", 0.5, 0.6667, 0.1046], ["Si", 0.5, 0.1667, 0.1046], ["Si", 0.6667, 0.5, 0.1046], ["Si", 0.8333, 0.8333, 0.1046], ["Si", 0.6667, 1.0, 0.1046], ["Si", 0.8333, 0.3333, 0.1046], ["Si", 0.0, 0.6667, 0.1046], ["Si", 0.0, 0.1667, 0.1046], ["C", 0.1667, 0.6667, 0.1177], ["C", 0.3333, 0.0, 0.1177], ["C", 0.1667, 0.1667, 0.1177], ["C", 0.3333, 0.5, 0.1177], ["C", 0.5, 0.8333, 0.1177], ["C", 0.5, 0.3333, 0.1177], ["C", 0.6667, 0.6667, 0.1177], ["C", 0.8333, 0.0, 0.1177], ["C", 0.6667, 0.1667, 0.1177], ["C", 0.8333, 0.5, 0.1177], ["C", 0.0, 0.8333, 0.1177], ["C", 0.0, 0.3333, 0.1177], ["Si", 0.1667, 0.6667, 0.1569], ["Si", 0.3333, 0.0, 0.1569], ["Si", 0.1667, 0.1667, 0.1569], ["Si", 0.3333, 0.5, 0.1569], ["Si", 0.5, 0.8333, 0.1569], ["Si", 0.5, 0.3333, 0.1569], ["Si", 0.6667, 0.6667, 0.1569], ["Si", 0.8333, 0.0, 0.1569], ["Si", 0.6667, 0.1667, 0.1569], ["Si", 0.8333, 0.5, 0.1569], ["Si", 0.0, 0.8333, 0.1569], ["Si", 0.0, 0.3333, 0.1569], ["C", 1.0, 0.5, 0.1699], ["C", 0.1667, 0.8333, 0.1699], ["C", 0.0, 0.0, 0.1699], ["C", 0.1667, 0.3333, 0.1699], ["C", 0.3333, 0.6667, 0.1699], ["C", 0.3333, 0.1667, 0.1699], ["C", 0.5, 0.5, 0.1699], ["C", 0.6667, 0.8333, 0.1699], ["C", 0.5, 1.0, 0.1699], ["C", 0.6667, 0.3333, 0.1699], ["C", 0.8333, 0.6667, 0.1699], ["C", 0.8333, 0.1667, 0.1699], ["Si", 1.0, 0.5, 0.2092], ["Si", 0.1667, 0.8333, 0.2092], ["Si", 0.0, 0.0, 0.2092], ["Si", 0.1667, 0.3333, 0.2092], ["Si", 0.3333, 0.6667, 0.2092], ["Si", 0.3333, 0.1667, 0.2092], ["Si", 0.5, 0.5, 0.2092], ["Si", 0.6667, 0.8333, 0.2092], ["Si", 0.5, 1.0, 0.2092], ["Si", 0.6667, 0.3333, 0.2092], ["Si", 0.8333, 0.6667, 0.2092], ["Si", 0.8333, 0.1667, 0.2092], ["C", 0.1667, 0.6667, 0.2223], ["C", 0.3333, 0.0, 0.2223], ["C", 0.1667, 0.1667, 0.2223], ["C", 0.3333, 0.5, 0.2223], ["C", 0.5, 0.8333, 0.2223], ["C", 0.5, 0.3333, 0.2223], ["C", 0.6667, 0.6667, 0.2223], ["C", 0.8333, 0.0, 0.2223], ["C", 0.6667, 0.1667, 0.2223], ["C", 0.8333, 0.5, 0.2223], ["C", 0.0, 0.8333, 0.2223], ["C", 0.0, 0.3333, 0.2223], ["H", 0.1667, 0.6667, 0.2445], ["H", 0.3333, 0.0, 0.2445], ["H", 0.1667, 0.1667, 0.2445], ["H", 0.3333, 0.5, 0.2445], ["H", 0.5, 0.8333, 0.2445], ["H", 0.5, 0.3333, 0.2445], ["H", 0.6667, 0.6667, 0.2445], ["H", 0.8333, 0.0, 0.2445], ["H", 0.6667, 0.1667, 0.2445], ["H", 0.8333, 0.5, 0.2445], ["H", 0.0, 0.8333, 0.2445], ["H", 0.0, 0.3333, 0.2445], ["O", 0.1575, 0.3245, 0.6036], ["O", 0.5054, 0.0219, 0.603], ["Si", 0.9624, 0.4701, 0.8848], ["Ca", 0.5431, 0.568, 0.6864], ["O", 0.1905, 0.5081, 0.7525], ["Ca", 0.4282, 0.004, 0.8249], ["O", 0.6242, 0.9731, 0.6435], ["O", 0.6356, 0.9743, 0.7034], ["Ca", 0.5465, 0.3101, 0.8755], ["O", 0.7389, 0.3829, 0.7748], ["O", 0.3417, 0.4162, 0.9252], ["O", 0.6634, 0.9899, 0.92], ["Ca", 0.0859, 0.2921, 0.8508], ["O", 0.8162, 0.1443, 0.9661], ["Ca", 0.0249, 0.1487, 0.6326], ["O", 0.9837, 0.4917, 0.966], ["Ca", 0.1154, 0.1623, 0.9354], ["O", 0.001, 0.5909, 0.9088], ["Ca", 0.5069, 0.6686, 0.9391], ["O", 0.9472, 0.6169, 0.7222], ["Ca", 0.9301, 0.8016, 0.6355], ["O", 0.9661, 0.6269, 0.8121], ["O", 0.7898, 0.781, 0.7509], ["O", 0.315, 0.6751, 0.6028], ["O", 0.8275, 0.6398, 0.6037], ["O", 0.2013, 0.8548, 0.9652], ["O", 0.231, 0.1776, 0.8525], ["Ca", 0.037, 0.8874, 0.8106], ["O", 0.3579, 0.0167, 0.6849], ["O", 0.4855, 0.5012, 0.6039], ["O", 0.0592, 0.5387, 0.8556], ["O", 0.0964, 0.0012, 0.6611], ["Si", 0.0255, 0.3671, 0.6872], ["Si", 0.434, 0.3625, 0.9437], ["Ca", 0.4222, 0.8333, 0.6793], ["Ca", 0.7338, 0.1331, 0.8789], ["Ca", 0.2396, 0.9944, 0.8743], ["O", 0.2022, 0.7334, 0.6477], ["O", 0.5157, 0.4972, 0.9662], ["O", 0.4951, 0.3483, 0.8311], ["Ca", 0.8651, 0.4277, 0.6362], ["O", 0.9985, 0.987, 0.9648], ["Si", 0.967, 0.8985, 0.7524], ["O", 0.3118, 0.2461, 0.7383], ["O", 0.2502, 0.338, 0.8099], ["O", 0.5294, 0.9967, 0.9665], ["Ca", 0.7948, 0.0361, 0.8015], ["Ca", 0.5557, 0.3856, 0.7465], ["O", 0.9881, 0.0261, 0.7741], ["Ca", 0.0163, 0.5913, 0.7653], ["Si", 0.6477, 0.1099, 0.6232], ["Ca", 0.5347, 0.8988, 0.7429], ["O", 0.4937, 0.6959, 0.6529], ["O", 0.0218, 0.2305, 0.703], ["Ca", 0.6065, 0.17, 0.6955], ["Ca", 0.7896, 0.4529, 0.9398], ["O", 0.8836, 0.6059, 0.6689], ["O", 0.4852, 0.0819, 0.8686], ["Ca", 0.3834, 0.051, 0.9408], ["Si", 0.1811, 0.6916, 0.6155], ["O", 0.2855, 0.7664, 0.7257], ["Ca", 0.3541, 0.5591, 0.7894], ["Si", 0.8425, 0.5156, 0.6981], ["O", 0.0336, 0.3545, 0.6541], ["Si", 0.6761, 0.0039, 0.9528], ["Si", 0.6929, 0.2122, 0.7705], ["Ca", 0.0872, 0.2468, 0.7505], ["O", 0.5762, 0.553, 0.7782], ["O", 0.8656, 0.1216, 0.844], ["Si", 0.6355, 0.8263, 0.6379], ["O", 0.0098, 0.3509, 0.8944], ["O", 0.2254, 0.6468, 0.8101], ["O", 0.6381, 0.2985, 0.9682], ["O", 0.6581, 0.8224, 0.6048], ["Si", 0.6848, 0.7271, 0.7792], ["O", 0.1438, 0.3263, 0.9663], ["Ca", 0.2859, 0.0033, 0.6381], ["O", 0.7884, 0.7649, 0.8063], ["O", 0.1787, 0.8269, 0.8406], ["Si", 0.1094, 0.6583, 0.8298], ["O", 0.6437, 0.2138, 0.6476], ["O", 0.7716, 0.8471, 0.6565], ["O", 0.3382, 0.1664, 0.6045], ["O", 0.0238, 0.9577, 0.7213], ["O", 0.5885, 0.8061, 0.7809], ["O", 0.338, 0.6585, 0.9644], ["O", 0.4326, 0.6364, 0.7193], ["O", 0.8272, 0.6539, 0.9642], ["Si", 0.3221, 0.2468, 0.8233], ["O", 0.7868, 0.381, 0.879], ["Ca", 0.5207, 0.3482, 0.6279], ["Ca", 0.1417, 0.4912, 0.938], ["O", 0.186, 0.0113, 0.9159], ["O", 0.171, 0.8273, 0.6016], ["O", 0.5586, 0.1493, 0.7467], ["O", 0.6869, 0.3276, 0.6018], ["O", 0.3389, 0.2133, 0.964], ["Ca", 0.7155, 0.5051, 0.811], ["Ca", 0.1127, 0.8189, 0.6955], ["Ca", 0.3104, 0.4876, 0.6335], ["O", 0.6682, 0.438, 0.7043], ["O", 0.6161, 0.1041, 0.7972], ["O", 0.1664, 0.5196, 0.6975], ["O", 0.3889, 0.3707, 0.664], ["O", 0.9908, 0.9819, 0.6032], ["O", 0.8021, 0.1557, 0.6057], ["Ca", 0.8482, 0.9862, 0.6957], ["O", 0.832, 0.1933, 0.7632], ["O", 0.5308, 0.3311, 0.922], ["Si", 0.2688, 0.6042, 0.7247], ["O", 0.069, 0.8382, 0.7657], ["Ca", 0.0212, 0.8091, 0.9389], ["Ca", 0.2462, 0.1776, 0.6922], ["Ca", 0.2989, 0.0569, 0.7573], ["O", 0.0369, 0.5415, 0.6036], ["O", 0.6678, 0.8541, 0.9661], ["O", 0.8738, 0.3752, 0.6932], ["O", 0.2995, 0.1056, 0.8043]]}, "definitions": "The barrier for holes is the channel's valence edge less the insulator's, and that for electrons is the insulator's conduction edge less the channel's. By our own rule, the glass's valence edge passes over one filled level for every 20 anions, which in oxides usually puts it 0.2 to 0.7 eV under the highest, and with nitrogen can put it further. Its conduction edge passes over up to as many empty levels that are spread over fewer than ten atoms.", "run_times": ["r²SCAN and HSE06 on the channel's crystal (8 atoms): 8 s on 16 vCPUs (Intel Xeon).", "melt, quench and vibrations of the glass with PET-MAD, 6 runs (115 atoms): 1,193 to 2,113 s each on 4 vCPUs (Intel Xeon).", "r²SCAN relaxation of the glass in the DFT code, 6 runs (115 atoms): 186 to 749 s each on 16 vCPUs (AMD EPYC).", "levels of the glass in the DFT code, once with HSE06 and twice with dielectric-dependent PBE0, 6 runs (115 atoms): 310 to 515 s each on 16 vCPUs (AMD EPYC).", "melt and quench of the insulator on the channel with PET-MAD, 10 runs (286 atoms): 1,380 to 2,929 s each on 16 vCPUs (AMD EPYC).", "r²SCAN relaxation of the stack in the DFT code, 10 runs (382 atoms): 188 to 644 s each on 16 vCPUs (AMD EPYC, Intel Xeon)."]}